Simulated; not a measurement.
{"formula": "Pt4AuZn10", "space_group": "R-3m", "property": "optical response and colour of a metal", "method": {"name": "r²SCAN", "program": "dft", "known_error": "In our tests on 21 metals, its reflectance near 633 nm missed the measured one by 4 percentage points in the median, but by 19 to 28 in copper, TiN and AuAl₂, and in an earlier test by 38 in VN."}, "notes": ["The spectrum is that of independent particles, without local fields or spin–orbit coupling. The free electrons' damping isn't calculated, but taken as 0.1 eV. The transitions between bands are smeared by 0.1 eV, and their lifetimes, which would smooth peaks and dips, are left out.", "A reflectance is a flat surface's at normal incidence, and the colour is that of its mirror reflection in daylight. They and ε are means over polarisations. The film is free-standing and has that mean ε, and the sunlight is AM1.5G. The sphere is far smaller than the wavelength, and a value for a range is a mean over photon energy.", "The lowest plasmon is taken as the first energy at which ε₁ rises through zero with an ε₂ under 2, or under 5 if that zero is sharp. The strongest peak of energy loss can lie far higher."], "structure": {"cell": {"a": 4.216, "c": 50.668}, "sites": [["Pt", "6c", 0, 0, 0.1998], ["Pt", "6c", 0, 0, 0.401], ["Au", "3a", 0, 0, 0], ["Zn", "6c", 0, 0, 0.0527], ["Zn", "6c", 0, 0, 0.1495], ["Zn", "6c", 0, 0, 0.25], ["Zn", "6c", 0, 0, 0.3514], ["Zn", "6c", 0, 0, 0.4515]], "relaxed_in": "r²SCAN", "starting_structure": "a calculated one from the Alexandria database"}, "values": {"unscreened_plasma_energy_of_free_electrons_eV": 6.6, "least_unscreened_plasma_energy_over_polarisations_eV": 5.48, "polarisation_of_plasmon_and_onset": "across c", "lowest_plasmon_eV": 7.43, "interband_onset_eV": null, "reflectance_percent": {"450 nm": 66, "550 nm": 75, "633 nm": 79, "650 nm": 80}, "permittivity_at_633_nm": {"ε1": -20, "ε2": 14}, "interband_ε2": {"0.5 eV": 54, "0.75 eV": 29, "1 eV": 36, "1.25 eV": 33, "1.5 eV": 32, "2 eV": 13, "3 eV": 8.1, "5 eV": 4.3}, "plasmonic_quality_−ε1/ε2_at_633_nm": 1.4, "colour_CIELAB": {"L*": 89, "a*": 0, "b*": 7, "C*": 7}, "sunlight_absorbed_by_an_opaque_piece_percent": 23, "daylight_through_a_10_nm_film_percent": 27, "width_of_hyperbolic_range_eV": 0.0, "absorption_of_a_small_sphere_in_water_um2_per_um3": {"400 to 700 nm": 18, "700 to 1350 nm": 2.9}, "mean_interband_ε2_from_800_to_2500_nm": 34}, "ground_state": {"method": "r²SCAN", "program": "dft", "energy_above_hull_meV_per_atom": 97, "magnetic_order": "none"}, "notes_on_the_results": {"notes": ["The free electrons' plasma energy is 6.60 eV (7.1 across c and 5.5 along c). The plasmon is given for light polarised across c, where the crystal conducts best. With the transitions between bands, the lowest plasmon lies at 7.43 eV, where that polarisation's ε₁ rises through zero and ε₂, with the free electrons' part, is 1.8. By axis, the lowest plasmons are: 7.43 eV across c and 7.41 eV along c.", "For light polarised across c, the ε₂ of the transitions between bands is already over 1 at 0.3 eV, the lowest energy that is looked at, so no onset is given. A clear window, in which it stays under 1 just above the plasmon, is looked for only where the plasmon lies under 5 eV.", "At 633 nm, depending on the polarisation, it reflects 80% across c and 76% along c, a contrast of 4 points.", "The absorption of a small sphere of it in water has no strong, clear peak between 0.5 and 5 eV, but rises to 122 μm² per μm³ by 5 eV. The sphere's plasmon needs ε₁ near −3.5 and a small ε₂."]}, "run_times": {"this_property": ["r²SCAN single point with independent-particle optics (15 atoms, 256 k-points, 207 bands, k·p interpolation between the k-points): 3.6 min on 4 vCPUs (Intel Xeon)."]}}